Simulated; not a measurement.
{"formula": "Ba2CoSi2O7", "space_group": "P-42_1m", "property": "altermagnetism and spin splitting", "method": {"name": "r²SCAN+U (U = 2.3 eV on Co)", "program": "dft", "known_error": "Its classing of a given order agreed with a second analysis for all 137 antiferromagnets in our tests, and r²SCAN overstated the largest splitting by 40% in the one metal that we set against photoemission (Yang et al., arXiv:2405.12575)."}, "notes": ["The splittings leave out spin–orbit coupling, and are between each band and the same band of the other spin at its k-point. Bands are paired in order of energy, which understates a splitting where they cross.", "A mean splitting is over a k-mesh with points where symmetry allows no splitting, which in our tests made it typically 5% too low, and can hide most of a small one.", "The search can miss an order that alternates from cell to cell, which would be no altermagnet. In our tests on 166 altermagnets that such a search had put below all other sorts of order, a missed one cut that lead by over 25% in a quarter of them, and lay below the altermagnet in two.", "The remaining notes are on the crystal's structure and ground state.", "In our tests on oxides, the gap in r²SCAN with a U missed measured ones by 0.5 eV on average, and was about as often too wide as too narrow.", "r²SCAN+U can choose the wrong magnetic order, or give one to a crystal that really has none."], "values": {"is_altermagnet": true, "largest_spin_moment_within_a_sphere_μB": 2.54, "wave_type": "g", "mean_splitting_in_the_top_1_eV_of_filled_states_eV": 0.0, "mean_splitting_in_the_bottom_1_eV_of_empty_states_eV": 0.0, "largest_splitting_in_those_filled_states_eV": 0.004, "is_clearly_below_other_sorts_of_order": false, "best_other_order_less_best_altermagnet_meV_per_magnetic_atom": 0.2}, "structure": {"cell": {"a": 8.239, "c": 5.415}, "sites": [["Ba", "4e", 0.1653, 0.6653, 0.4906], ["Co", "2a", 0, 0, 0], ["Si", "4e", 0.3637, 0.8637, 0.042], ["O", "2c", 0, 0.5, 0.8629], ["O", "4e", 0.3602, 0.8602, 0.746], ["O", "8f", 0.0779, 0.1962, 0.8222]], "relaxed_in": "r²SCAN+U (U = 2.3 eV on Co)", "starting_structure": "a measured one from the Crystallography Open Database"}, "ground_state": {"method": "r²SCAN+U", "program": "dft", "energy_above_hull_meV_per_atom": 0, "magnetic_order": "antiferromagnetic"}, "notes_on_the_results": {"notes": ["In the calculated order, spins are parallel out to 5.42 Å, and opposed in all of the Co–Co pairs at 5.83 Å and in all at 7.95 Å. The real crystal's pattern can be another.", "It is an altermagnet, of g-wave type. No translation or inversion takes one spin's atoms to the other's, but a twofold screw rotation does. So the two spins' bands are split, with a sign that changes across four surfaces through Γ. Of the orders that were searched, the best that isn't an altermagnet lies within 0.5 meV per Co of it, which is too close to rank. That compares the best order of each sort on the structure and k-points of the search's rougher runs, and so leaves out what each gains by relaxing. Some planes of its magnetic atoms lie 5.8 Å apart, and with the spins reversed in every other period across those it would be no altermagnet. With no atom moved, that order lies 1.5 meV per Co higher. The energy that is given for the best other order counts that one too."]}, "run_times": {"this_property": ["r²SCAN+U single point (24 atoms, 24 k-points, spin-polarised): 45 s on 4 vCPUs (AMD EPYC).", "r²SCAN+U single point (48 atoms, 12 k-points, spin-polarised): 23 s on 16 vCPUs (AMD EPYC).", "Together these used 9.1 vCPU-minutes."]}}